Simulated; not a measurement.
{"title": "The residual resistivity of ZrSi2 (C49) with a long-range order of 0.89", "composition, at.%": {"Zr": 33.3, "Si": 66.7}, "the perfect crystal": "ZrSi2 (C49), Cmcm (63)", "series": ["The residual resistivity of ZrSi2 (C49) as it loses its order", "The residual resistivity of silicides with a long-range order of about 0.9"], "method": "The Kubo–Greenwood formula, summed by our own script on the levels and velocities of plane-wave PAW DFT in VASP 6.6.1, in r²SCAN, PBEsol and LDA, all on structures that PBEsol relaxed at 400 eV on 2×2×2 k-points. Each method has one self-consistent run on each cell, on 8 other inequivalent k-points, at 400 eV, with a Gaussian smearing of 0.1 eV and the PBE PAW datasets Si and Zr_sv. The runs have no spin, and no moments were tried. A periodic cell conducts perfectly by itself, so each one's conductivity, as a mean over directions, was summed with an added scattering rate η of 0.1 to 0.5 eV (a Lorentzian's half width), and fitted to 1/(ρ + aη) + cη. The result is the cells' mean ρ, and the extrapolation is our own. The atoms are at rest, so it leaves out phonons, as well as grain boundaries, surfaces, spin–orbit coupling and localisation beyond the cell.", "structures found by": "Three supercells of different shapes each had 68 Zr and 136 Si sites. In each, 5 random atoms of each element swapped places. The long-range order is 1 less the shares of each element's sites that hold the other, so that 0 is random. Each cell was shaken and relaxed on the learned potential PET-MAD, and PBEsol then relaxed its atoms and its cell. The disorder is frozen in, and wasn't annealed. We didn't calculate whether the crystal would hold so much, or would hold it in this form, so a real film may instead have other defects, clusters or a second phase.", "our tests": "We compared about 680 of our results with about 3 defects for each 100 sites, in PBEsol, with the dilute limit by another method and program, which they needn't match exactly. In hosts with ample carriers, about 530 defects with no spin gave a median of 0.99 times that limit, with four fifths between 0.78 and 1.22 times, and all between 0.3 and 2.5. Another 70 weak scatterers, whose limit is under 5 µΩ·cm, gave 0.8 to 2.3 times, and 34 that were run with spin 0.2 to 1.9. In semimetals and other hosts with few carriers, 46 gave 0.1 to 3.3 times. That leaves out the cases that we call unresolved and ten whose guests lay in another place, and no larger amount was compared. The functionals share these errors, so their spread is no bound on them.", "lab check": "This method narrowly passed its lab check on crystals. r²SCAN (or PBEsol, for three with moments) was off by a factor of 1.32 on average, where our limit for passing is 1.35, against the measured residual resistivities of 21 crystals with 2 to 26% of vacancies or solutes. It gave 0.6 to 1.3 times the measured value, but 3.5 times for one nitride whose perfect crystal is unstable. It put in the right order all ten pairs that differ only in amount, and whose measured values differ by over 20%. None had interstitials or exchanged atoms, and none was of NiAl, TiN, Ru, Mo, Rh or Ir.", "results": {"r²SCAN": {"the residual resistivity, in µΩ·cm": 152, "the same from each cell alone, µΩ·cm": [147, 157, 154], "the same from η of 0.2 to 0.6 eV, µΩ·cm": 163, "the same for the perfect crystal, which should give zero, µΩ·cm": 5.4, "states at the Fermi level, per eV and atom": 0.25, "the perfect crystal's states there": 0.2, "energy over the perfect crystal, eV per atom": 0.137}, "PBEsol": {"the residual resistivity, in µΩ·cm": 149, "the same from each cell alone, µΩ·cm": [145, 150, 151], "the same from η of 0.2 to 0.6 eV, µΩ·cm": 158, "the same for the perfect crystal, which should give zero, µΩ·cm": 6.1, "states at the Fermi level, per eV and atom": 0.28, "the perfect crystal's states there": 0.23, "energy over the perfect crystal, eV per atom": 0.131}, "LDA": {"the residual resistivity, in µΩ·cm": 150, "the same from each cell alone, µΩ·cm": [146, 151, 152], "the same from η of 0.2 to 0.6 eV, µΩ·cm": 159, "the same for the perfect crystal, which should give zero, µΩ·cm": 6.2, "states at the Fermi level, per eV and atom": 0.28, "the perfect crystal's states there": 0.23, "energy over the perfect crystal, eV per atom": 0.134}}, "the methods' range, as % of their mean": 2, "each element's rough share of the states at the Fermi level within the atoms' spheres, in r²SCAN, %": {"Zr": 69, "Si": 31}, "the relaxed cells, in PBEsol": {"density, g/cm³": 4.92, "the perfect crystal's density, g/cm³": 5.0, "swelling over the perfect crystal with as many sites, % by volume (unsure by 0.5 points or more)": 1.6, "the largest principal strain of any cell against the perfect crystal, at equal volumes, % (unsure by up to 2 points)": 1.3, "rms move of the atoms from their sites, Å": 0.27, "shortest and typical distance from an atom of the first element to the nearest of the second, Å": {"Zr–Zr": [2.77, 3.48], "Zr–Si": [2.53, 2.68], "Si–Si": [2.31, 2.43]}}, "the first cell": {"vectors, Å": [[0.015, -14.458, -0.011], [3.739, -0.014, -14.704], [14.921, -0.013, 3.667]], "atoms, Å": [["Si", 5.6, -13.64, -11.93], ["Si", 5.57, -0.78, -13.76], ["Si", 5.65, -10.83, -13.76], ["Si", 5.57, -3.58, -11.96], ["Si", 3.75, -6.4, -4.62], ["Si", 3.77, -7.96, -6.44], ["Si", 3.74, -3.57, -6.43], ["Si", 3.73, -10.85, -4.6], ["Si", 3.74, -6.4, -0.92], ["Si", 3.74, -7.96, -2.76], ["Si", 3.75, -3.56, -2.77], ["Si", 3.73, -10.83, -0.9], ["Si", 7.48, -6.41, -11.92], ["Si", 7.48, -7.97, -13.77], ["Si", 7.44, -3.59, -13.79], ["Si", 7.47, -10.86, -11.92], ["Si", 5.59, -13.68, -8.27], ["Si", 5.58, -0.78, -10.11], ["Si", 5.62, -10.88, -10.12], ["Si", 5.52, -3.57, -8.29], ["Si", 5.55, -13.61, -4.58], ["Si", 5.59, -0.8, -6.41], ["Si", 5.57, -10.86, -6.45], ["Si", 5.56, -3.48, -4.64], ["Si", 5.58, -13.61, -0.89], ["Si", 5.52, -0.74, -2.68], ["Si", 5.56, -10.84, -2.76], ["Si", 5.59, -3.55, -0.94], ["Si", 9.33, -13.72, -11.9], ["Si", 5.57, -0.76, 0.94], ["Si", 5.57, -10.83, 0.95], ["Si", 9.29, -3.57, -11.97], ["Si", 7.42, -6.55, -8.26], ["Si", 7.45, -8.02, -10.11], ["Si", 7.39, -3.57, -10.21], ["Si", 7.44, -10.86, -8.27], ["Si", 7.42, -6.44, -4.64], ["Si", 7.37, -8.09, -6.45], ["Si", 7.4, -10.87, -4.61], ["Si", 7.36, -6.37, -0.98], ["Si", 7.36, -7.95, -2.8], ["Si", 7.48, -3.5, -2.72], ["Si", 7.37, -10.86, -0.9], ["Si", 11.17, -6.4, -11.92], ["Si", 7.35, -7.94, 0.94], ["Si", 7.44, -3.58, 0.88], ["Si", 11.13, -10.86, -11.89], ["Si", 9.32, -13.84, -8.18], ["Si", 9.41, -0.91, -10.01], ["Si", 9.31, -10.87, -10.07], ["Si", 8.17, -4.14, -7.97], ["Si", 9.32, -13.73, -4.64], ["Si", 9.33, -1.09, -6.37], ["Si", 9.29, -10.88, -6.45], ["Si", 10.89, -4.35, -4.97], ["Si", 9.46, -13.46, -0.84], ["Si", 9.32, -0.67, -2.67], ["Si", 9.15, -10.81, -2.77], ["Si", 9.29, -3.59, -0.97], ["Si", 13.12, -13.81, -11.71], ["Si", 9.4, -0.63, 0.93], ["Si", 9.19, -10.78, 0.95], ["Si", 12.96, -3.66, -11.96], ["Si", 11.83, -1.49, -9.21], ["Si", 11.16, -6.47, -8.2], ["Si", 11.12, -7.98, -10.06], ["Si", 11.1, -3.62, -10.3], ["Si", 11.17, -10.85, -8.25], ["Si", 11.21, -6.87, -4.43], ["Si", 11.23, -8.14, -6.45], ["Si", 11.22, -10.79, -4.76], ["Si", 11.19, -6.81, -0.98], ["Si", 11.23, -3.61, -2.63], ["Si", 11.19, -11.05, -0.68], ["Si", 10.95, -12.67, 1.57], ["Si", 11.64, -1.9, 1.95], ["Si", 11.22, -3.85, 0.63], ["Si", 14.88, -10.71, -11.78], ["Si", 12.91, -13.99, -8.2], ["Si", 14.01, -1.49, -10.89], ["Si", 12.97, -10.84, -10.08], ["Si", 13.34, -3.62, -8.15], ["Si", 13.06, -13.84, -4.73], ["Si", 12.8, -1.29, -6.59], ["Si", 13.07, -10.87, -6.48], ["Si", 13.2, -3.6, -4.55], ["Si", 12.91, -13.34, -0.85], ["Si", 13.06, -0.63, -2.7], ["Si", 13.25, -10.82, -2.81], ["Si", 13.13, -3.64, -0.97], ["Si", 12.94, -13.44, 2.78], ["Si", 13.15, -0.5, 0.86], ["Si", 13.17, -10.82, 0.95], ["Si", 13.2, -3.73, 2.7], ["Si", 14.44, -12.94, -9.7], ["Si", 14.93, -6.42, -8.21], ["Si", 14.87, -7.72, -10.27], ["Si", 14.95, -3.72, -10.0], ["Si", 14.93, -10.86, -8.32], ["Si", 14.97, -6.48, -4.66], ["Si", 15.18, -8.14, -6.59], ["Si", 15.01, -3.64, -6.4], ["Si", 14.99, -10.88, -4.64], ["Si", 15.06, -6.42, -0.98], ["Si", 15.03, -7.98, -2.81], ["Si", 14.97, -3.63, -2.77], ["Si", 15.02, -10.86, -0.93], ["Si", 14.97, -6.47, 2.78], ["Si", 15.03, -7.99, 0.94], ["Si", 14.97, -3.62, 0.88], ["Si", 15.01, -10.8, 2.77], ["Si", 16.51, -8.93, -8.88], ["Si", 16.76, -13.62, -8.38], ["Si", 16.7, -0.7, -10.23], ["Si", 16.75, -11.02, -10.17], ["Si", 16.86, -3.6, -8.27], ["Si", 16.79, -13.64, -4.62], ["Si", 16.78, -0.72, -6.46], ["Si", 16.83, -10.79, -6.48], ["Si", 16.82, -3.6, -4.62], ["Si", 1.85, -13.65, -4.6], ["Si", 1.85, -0.77, -6.45], ["Si", 1.9, -10.86, -6.45], ["Si", 1.89, -3.58, -4.61], ["Si", 1.87, -13.66, -0.9], ["Si", 1.85, -0.77, -2.74], ["Si", 1.91, -10.81, -2.74], ["Si", 1.87, -3.58, -0.92], ["Si", 3.81, -6.49, -11.87], ["Si", 3.79, -8.05, -13.68], ["Si", 3.76, -3.6, -13.78], ["Si", 3.76, -10.76, -11.94], ["Si", 3.77, -6.52, -8.33], ["Si", 3.61, -8.18, -10.23], ["Si", 3.75, -3.59, -10.11], ["Si", 3.75, -10.86, -8.27], ["Zr", 5.63, -5.7, -13.76], ["Zr", 5.66, -8.74, -11.92], ["Zr", 3.72, -12.96, -6.44], ["Zr", 3.69, -1.44, -4.58], ["Zr", 3.71, -12.93, -2.74], ["Zr", 3.7, -1.47, -0.89], ["Zr", 7.47, -12.96, -13.76], ["Zr", 7.46, -1.47, -11.93], ["Zr", 5.61, -5.7, -10.11], ["Zr", 5.56, -8.75, -8.31], ["Zr", 5.59, -5.66, -6.47], ["Zr", 5.55, -8.73, -4.61], ["Zr", 5.57, -5.64, -2.79], ["Zr", 5.54, -8.72, -0.92], ["Zr", 5.56, -5.66, 0.93], ["Zr", 9.29, -8.72, -11.91], ["Zr", 7.48, -12.99, -10.07], ["Zr", 7.41, -1.52, -8.25], ["Zr", 7.43, -12.96, -6.44], ["Zr", 7.34, -1.25, -4.44], ["Zr", 8.24, -3.71, -5.33], ["Zr", 7.44, -12.94, -2.73], ["Zr", 7.44, -1.43, -0.87], ["Zr", 7.43, -12.94, 0.96], ["Zr", 11.23, -1.46, -11.99], ["Zr", 9.28, -5.67, -10.06], ["Zr", 9.3, -8.76, -8.27], ["Zr", 9.35, -6.07, -6.41], ["Zr", 9.15, -8.75, -4.68], ["Zr", 9.34, -5.73, -2.79], ["Zr", 9.0, -8.69, -0.92], ["Zr", 9.17, -5.76, 0.75], ["Zr", 12.88, -8.69, -11.84], ["Zr", 11.14, -13.0, -10.05], ["Zr", 11.17, -12.94, -6.41], ["Zr", 11.19, -1.52, -4.49], ["Zr", 10.77, -3.47, -7.6], ["Zr", 11.2, -12.82, -2.82], ["Zr", 11.23, -1.47, -0.88], ["Zr", 11.21, -9.02, -2.69], ["Zr", 11.18, -5.67, 2.71], ["Zr", 11.2, -8.75, 0.9], ["Zr", 12.91, -5.68, -9.94], ["Zr", 13.09, -8.72, -8.31], ["Zr", 13.02, -5.74, -6.34], ["Zr", 13.27, -8.74, -4.75], ["Zr", 13.09, -5.79, -2.76], ["Zr", 13.39, -8.72, -0.92], ["Zr", 13.23, -5.8, 0.75], ["Zr", 13.21, -8.71, 2.9], ["Zr", 15.0, -1.5, -8.3], ["Zr", 14.95, -12.94, -6.5], ["Zr", 14.91, -1.48, -4.62], ["Zr", 14.93, -12.97, -2.78], ["Zr", 14.93, -1.5, -0.93], ["Zr", 14.98, -12.92, 0.93], ["Zr", 14.91, -1.51, 2.74], ["Zr", 16.94, -5.77, -9.98], ["Zr", 16.84, -5.73, -6.43], ["Zr", 16.85, -8.75, -4.6], ["Zr", 1.92, -5.69, -6.49], ["Zr", 1.94, -8.72, -4.61], ["Zr", 1.92, -5.68, -2.76], ["Zr", 1.92, -8.69, -0.89], ["Zr", 3.78, -12.92, -13.78], ["Zr", 3.72, -1.46, -11.96], ["Zr", 3.73, -12.94, -10.13], ["Zr", 3.71, -1.47, -8.27]]}, "run_times": ["relaxations with the learned potential PET-MAD, and not DFT, 4 runs (204 atoms): 17 to 53 s each on 4 vCPUs (Intel Xeon).", "PBEsol relaxation, in VASP, 7 runs (204 atoms): 2,466 to 6,954 s each on 32 vCPUs (AMD EPYC).", "r²SCAN single point with optical matrix elements, in VASP, 6 runs (204 atoms): 1,566 to 3,456 s each on 32 vCPUs (AMD EPYC, Intel Xeon).", "PBEsol single point with optical matrix elements, in VASP, 6 runs (204 atoms): 1,010 to 1,933 s each on 32 vCPUs (AMD EPYC).", "LDA single point with optical matrix elements, in VASP, 6 runs (204 atoms): 1,492 to 1,901 s each on 32 vCPUs (AMD EPYC, Intel Xeon)."]}